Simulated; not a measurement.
{"formula": "C11H9BrN2O2", "space_group": "P-1", "property": "orbital make-up of the electronic states", "method": {"name": "r²SCAN+rVV10, with Löwdin's projections of the states", "program": "our DFT code", "known_error": "In our tests on 61 crystals, our DFT code and VASP agreed within 0.05 eV on a centre and 1 point on a share nine times in ten, but another choice of orbitals often changes a share by 10 to 60% of itself, and typically moves a centre by 0.1 eV, or by 0.3 for an early metal's d and 0.7 for a metal's p."}, "notes": ["Our DFT code projects the states on free atoms' orbitals, made orthogonal by Löwdin's method, and our own script averages over energy, so counts and shares are approximate.", "A shell's centre is the mean energy of the middle 80% of its filled states, over all its element's atoms, and its marks are the means around their 10% and 90% points. Its count includes its share of the bonds, so a formally empty shell has one too.", "Energies are from the valence-band top, and states are counted down to −12 eV. A shell may have gaps between its marks, so its centre is a mean and needn't be a level. Weight in a distant band can pull a mark far out, and the centre too.", "The shares of the highest filled and the lowest empty state are means over any states that are degenerate with them. Those within 0.3 eV can differ, since a flatter band nearby can outweigh that state.", "The rest of the states lies in shells that aren't named, such as most elements' outer s, or in no orbital, as between the atoms.", "These states are calculated without spin–orbit coupling, which would split Br 4p.", "The remaining notes are on the crystal's structure and ground state.", "In a crystal of molecules, the gap in r²SCAN+rVV10 was typically 35 to 45% narrower than by G₀W₀ in our tests."], "caution": "Some of these results are doubtful; see the notes after them.", "values": {"filled_shells": {"C 2p": {"electrons_per_atom": 2.7, "centre_eV": -5.25, "lower_mark_eV": -9.8, "upper_mark_eV": -1.2}, "H 1s": {"electrons_per_atom": 0.6, "centre_eV": -6.24, "lower_mark_eV": -10.3, "upper_mark_eV": -3.6}, "O 2p": {"electrons_per_atom": 4.6, "centre_eV": -4.64, "lower_mark_eV": -9.2, "upper_mark_eV": -1.3}, "N 2p": {"electrons_per_atom": 3.6, "centre_eV": -4.7, "lower_mark_eV": -9.8, "upper_mark_eV": -1.2}, "Br 4p": {"electrons_per_atom": 5.1, "centre_eV": -2.55, "lower_mark_eV": -5.7, "upper_mark_eV": -1.2}}, "shares_within_0.3_eV_of_the_valence_band_top_percent": {"C 2p": 61, "N 2p": 17, "Br 4p": 14, "O 2p": 6, "the rest": 1}, "shares_within_0.3_eV_of_the_conduction_band_bottom_percent": {"C 2p": 68, "O 2p": 17, "N 2p": 5, "H 1s": 5, "Br 4p": 1, "the rest": 4}, "shares_of_the_highest_filled_state_percent": {"C 2p": 60, "N 2p": 18, "Br 4p": 13, "O 2p": 7, "H 1s": 1, "the rest": 1}, "shares_of_the_lowest_empty_state_percent": {"C 2p": 66, "O 2p": 18, "H 1s": 6, "N 2p": 5, "Br 4p": 1, "the rest": 4}}, "structure": {"cell": {"a": 4.871, "b": 9.219, "c": 11.614, "alpha": 79.02, "beta": 84.77, "gamma": 86.33}, "sites": [["C", "2i", 0.0055, 0.1888, 0.0976], ["C", "2i", 0.0394, 0.4441, 0.6882], ["C", "2i", 0.0358, 0.3346, 0.8954], ["C", "2i", 0.0538, 0.9692, 0.7059], ["C", "2i", 0.0644, 0.6557, 0.2151], ["C", "2i", 0.1366, 0.9286, 0.8197], ["C", "2i", 0.1876, 0.0821, 0.6139], ["C", "2i", 0.245, 0.5348, 0.7026], ["C", "2i", 0.241, 0.4286, 0.9079], ["C", "2i", 0.3455, 0.5283, 0.8113], ["C", "2i", 0.3458, 0.0066, 0.8523], ["H", "2i", 0.0413, 0.5497, 0.3965], ["H", "2i", 0.0322, 0.1628, 0.575], ["H", "2i", 0.3439, 0.138, 0.6477], ["H", "2i", 0.2337, 0.8278, 0.0345], ["H", "2i", 0.2146, 0.1702, 0.2541], ["H", "2i", 0.226, 0.7268, 0.225], ["H", "2i", 0.3196, 0.4235, 0.9924], ["H", "2i", 0.2807, 0.0279, 0.5429], ["H", "2i", 0.5061, 0.5995, 0.8216], ["O", "2i", 0.1508, 0.0935, 0.327], ["O", "2i", 0.1999, 0.2486, 0.1313], ["N", "2i", 0.0791, 0.7711, 0.0121], ["N", "2i", 0.4855, 0.9259, 0.121], ["Br", "2i", 0.3977, 0.671, 0.5716]], "relaxed_in": "r²SCAN+rVV10", "starting_structure": "a measured one from the Crystallography Open Database"}, "ground_state": {"method": "r²SCAN+rVV10", "program": "our DFT code", "energy_above_hull_meV_per_atom": 278, "magnetic_order": "none"}, "notes_on_the_results": {"notes": ["What a shell has below the lowest energy that is counted, as in the 2s bands of N, O and F, is left out, so its count can be short. That limit may run through a band here, so the marks and centres of H 1s may depend on it.", "The remaining notes are on the crystal's structure and ground state.", "Its volume ends 6% smaller than in the measured structure from which it began. The calculation leaves out thermal and zero-point expansion."]}, "run_times": {"this_property": ["Our DFT code, r²SCAN+rVV10 single point with density of states (50 atoms, 45 k-points, 360-point k-mesh for the density of states): 2.6 min on 16 vCPUs (Intel Xeon)."]}}